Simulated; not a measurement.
{"formula": "SrSn2F6", "space_group": "C2/c", "property": "band gap", "method": {"name": "HSE06, without phonons or spin–orbit coupling, but for the values that name the coupling", "program": "dft"}, "notes": ["HSE06's band edges were sought on its k-mesh, at points where the ground state's bands lie at or near their edges, and where its own levels pointed to a narrower gap. So a place that symmetry doesn't fix is usually taken from those bands, and is only rough.", "The change that spin–orbit coupling makes to the gap is from HSE06 made self-consistent with it.", "Coordinates of k are in the reciprocal axes of the conventional cell."], "caution": "The crystal's structure or ground state is in some doubt; see the notes after the results.", "structure": {"cell": {"a": 9.758, "b": 11.826, "c": 5.531, "beta": 106.26}, "sites": [["Sr", "4e", 0, 0.131, 0.25], ["Sn", "8f", 0.1793, 0.3903, 0.074], ["F", "8f", 0.1343, 0.1992, 0.9556], ["F", "8f", 0.142, 0.3145, 0.3831], ["F", "8f", 0.1463, 0.0321, 0.6404]], "relaxed_in": "r²SCAN", "starting_structure": "a calculated one from the Alexandria database"}, "values": {"band_gap_eV": 4.63, "gap_type": "indirect", "valence_top_at": "near k = (0.27, 0, 0.17)", "conduction_bottom_at": "near k = (0.36, 0, 0.36)", "least_direct_gap_eV": 4.68, "least_direct_gap_at": "near k = (0.3, 0, 0.32)", "band_gap_with_spin_orbit_eV": 4.62, "least_direct_gap_with_spin_orbit_eV": 4.67}, "ground_state": {"method": "r²SCAN", "program": "dft", "energy_above_hull_meV_per_atom": 38, "band_gap_eV": 4.04, "band_gap_with_spin_orbit_eV": 4.02, "magnetic_order": "none"}, "notes_on_the_results": {"notes": ["At their nearest, the two edges' k-points lie 0.25 Å⁻¹ apart.", "The remaining notes are on the crystal's structure and ground state.", "The crystal lies 38 meV per atom above another structure of this formula, one built by analogy in space group P-1."], "on_the_method": {"known_error": "In our tests on ten ionic halides to which it gave 4 to 6 eV, HSE06 was 1.1 to 2.6 eV narrower than the measured band gap."}}, "run_times": {"this_property": ["HSE06 single point with band energies, 2 runs (18 atoms): 12 s (12 k-points, bands at 3 k-points) and 21 s (24 k-points, bands at 6 k-points) on 16 vCPUs (AMD EPYC).", "HSE06+SOC single point with band energies (18 atoms, 12 k-points, bands at 3 k-points): 92 s on 16 vCPUs (AMD EPYC).", "Together these used 33 vCPU-minutes."]}}